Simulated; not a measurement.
{"film": "amorphous In–Ga–Zn oxide (In:Ga:Zn = 1:4:1)", "defect": "an oxygen vacancy", "method": "Plane-wave PAW DFT in VASP 6.6.1, with the potentials In_d, Ga_d_GW, Zn, O and H, at 450 eV, in a periodic amorphous cell of about 72 metal atoms, made self-consistent at the one k-point (¼, ¼, ¼). Each run begins with a rough one in PBEsol, which in a charged cell gives a BRMIX warning, as it starts from neutral atoms. Every run is a single point at a structure that r²SCAN relaxed in our DFT code, in a cell that a learned potential had quenched. A defect's structure is a minimum from a search about one site. It needn't be the lowest there, nor its charge the stable one. The cell has one defect for about 100 O, and a uniform background cancels any charge. Its O are matched to the perfect film's by the least movement, which also names any vacant site, and a distance from the defect is from the nearest of that site and its H. The O K edge is the absorption of X-rays by one O's 1s electron, in the dipole approximation, as the mean of three polarisations. The cell is made self-consistent, without spin, with a whole 1s electron or half of one taken from that O and from the cell, in the meta-GGA r²SCAN or LAK. With that density held, the empty levels are found at four special k-points. A line's energy is its level, plus the cost in total energy of the whole hole in the same functional, plus one constant for each method, which puts crystalline ZnO's highest peak at 537.6 eV, the median of seven published spectra, which span 1.1 eV. Lines are Gaussians, 1 eV wide at half height, and there are no vibrations or excitations of a second electron. Everything is for 528 to 548 eV. The edge is where the cross-section first reaches 0.25 Mb, the mean energy is weighted by it, and a peak is a maximum that stands out by 3% of the highest. An initial-state shift is the depth of r²SCAN's 1s level with no hole, less the mean in the perfect cell. For that, the levels of the half of the atoms that lie furthest from the defect are aligned with the perfect cell's. The O is the hydroxyl's, or at a vacancy the one within 4 Å whose level the vacancy changes most, up or down. It's compared with the O at the same site of the perfect film. A film's spectrum would be the mean over all its O. The initial-state shifts aren't corrected for the charged defect's periodic images or background. In, Ga and Zn count as bonded to O within 2.65, 2.35 and 2.5 Å, and to H within 2.45, 2.2 and 2.25, and H to O within 1.3.", "film's_making": "The film is modelled by 8 cubic, periodic and stoichiometric cells of 174 atoms, with no surface and no hydrogen of their own. A learned potential cooled each from a melt, at 10 K/ps from 1,900 to 700 K, at no pressure. r²SCAN relaxed the cells to zero pressure, though a cube keeps a shear stress of about 1 GPa, and aged them: it put a vacancy (neutral, and +2) or a proton at each O, or a hydride beside each metal atom, relaxed, undid that and relaxed again, and kept any form that was over 0.04 eV lower with no O–O or metal–metal bond. A wider search can still find lower ones. A sputtered or ALD film isn't made so, and its structure may differ.", "known_errors": "At three sites in r²SCAN with a whole hole, a 3×3×3 mesh in place of the four k-points changed the cross-section by 1% on average, and moved the edge and peaks by at most 0.1 eV, though a faint peak can come or go. No larger cell was tried, and no second code has repeated a spectrum.", "lab_check": "Six measured peaks of crystalline β-Ga₂O₃, In₂O₃ and Mg(OH)₂ were compared with our nearest ones. On the scale that we had fixed beforehand, from the highest peaks of ZnO and MgO, r²SCAN's with a whole hole were 1.0 eV off on average, or 30% of the peaks' spacing, which misses our bar of 15%. That matched different peaks of MgO, so after seeing the spectra we set the scale here on ZnO alone. On it the miss is 0.5 eV (15%) with a whole hole in either functional, which is no fresh test. Half a hole does as well on the oxides, but gives no separate first peak in the hydroxide. The heights weren't checked, and we found no measured spectrum of a film like these or of a defect.", "series": "O K edges: oxygen vacancies in amorphous In–Ga–Zn oxide (In:Ga:Zn = 1:4:1)", "cell": {"name": "cell 5, site 133", "atoms_with_no_defect": "In12 Ga48 Zn12 O102", "side_Å": 12.86, "film's_density_g/cm³": 5.53}, "charge": "+2", "metals_about_the_vacant_site_in_the_perfect_film": "Ga2Zn", "atoms_within_4_Å_of_the_defect_or_described_below,_by_their_numbers_in_this_cell,_xyz_in_Å": "the vacant site: 0.00 0.00 0.00; Ga 55: -2.07 0.98 -0.39; Zn 66: -1.38 -1.76 0.83; O 110: -2.07 0.07 1.20; Ga 51: 2.22 -0.13 -1.42; O 91: -1.54 -1.96 -1.11; O 109: 2.70 0.75 0.10; O 132: -1.70 1.00 -2.18; O 169: 1.05 0.30 -2.74; O 163: -1.44 2.63 0.19; O 75: 0.40 -2.85 0.95; O 160: 2.19 -1.95 -1.35; Ga 59: -0.18 1.66 -3.02; O 146: 1.98 1.18 2.77; Ga 40: 1.23 -2.30 2.49; Ga 31: 3.16 0.13 1.77; Ga 58: 1.54 -3.39 -0.43; O 126: 2.91 -1.68 1.89; O 147: 0.41 -1.22 3.67; Zn 70: -0.86 -2.52 -2.84; In 9: -1.28 2.95 2.26; Ga 54: 0.60 0.55 3.86", "O": "atom 110", "is": "the most changed O within 4 Å", "neighbours_(and_how_many_O_each_metal_has)": "Ga at 1.83 Å (4 O), Ga at 1.90 Å (4 O), Zn at 2.00 Å (4 O)", "from_the_defect_Å": 2.4, "in_the_perfect_film": "Ga at 1.81 Å (4 O), Ga at 1.88 Å (5 O), Zn at 2.07 Å (5 O)", "moved_from_there_Å": 0.17, "initial-state_shift_in_r²SCAN_eV": 0.6, "of_which_the_change_from_the_perfect_film_eV": 1.21, "absorption_in_the_perfect_film": {"cross-section_in_Mb_at_every_0.5_eV_from_528_eV": {"r²SCAN, whole hole": "0.00 0.00 0.00 0.00 0.00 0.01 0.04 0.08 0.17 0.31 0.51 0.79 0.92 0.89 0.84 0.74 0.75 0.80 0.85 0.94 0.92 0.76 0.60 0.52 0.55 0.58 0.62 0.62 0.61 0.51 0.39 0.33 0.32 0.35 0.41 0.43 0.42 0.38 0.36 0.36 0.36", "r²SCAN, half a hole": "0.00 0.00 0.00 0.00 0.01 0.03 0.06 0.12 0.19 0.29 0.45 0.60 0.74 0.90 0.85 0.75 0.76 0.82 0.94 1.15 1.18 0.94 0.74 0.68 0.68 0.71 0.72 0.79 0.82 0.68 0.53 0.44 0.43 0.47 0.49 0.48 0.45 0.42 0.43 0.43 0.41", "LAK, whole hole": "0.00 0.00 0.00 0.00 0.00 0.01 0.04 0.09 0.18 0.32 0.53 0.78 0.89 0.87 0.83 0.74 0.73 0.78 0.84 0.91 0.85 0.70 0.57 0.51 0.54 0.57 0.59 0.59 0.58 0.50 0.39 0.33 0.31 0.34 0.40 0.43 0.41 0.37 0.34 0.35 0.35"}, "peaks_in_eV_(and_Mb)": {"r²SCAN, whole hole": "534.0 (0.92), 537.7 (0.96), 541.2 (0.62), 545.6 (0.43)", "r²SCAN, half a hole": "534.6 (0.90), 537.8 (1.21), 541.8 (0.83), 545.2 (0.49)", "LAK, whole hole": "534.0 (0.89), 537.6 (0.91), 541.2 (0.59), 545.6 (0.43)"}, "edge_eV": {"r²SCAN, whole hole": 532.3, "r²SCAN, half a hole": 532.32, "LAK, whole hole": 532.26}, "mean_energy_eV": {"r²SCAN, whole hole": 538.92, "r²SCAN, half a hole": 539.3, "LAK, whole hole": 538.89}}, "absorption_with_the_defect": {"cross-section_in_Mb_at_every_0.5_eV_from_528_eV": {"r²SCAN, whole hole": "0.00 0.00 0.00 0.00 0.00 0.00 0.01 0.05 0.13 0.28 0.55 0.94 1.14 1.11 0.98 0.86 0.79 0.76 0.76 0.79 0.83 0.88 0.82 0.65 0.48 0.39 0.38 0.42 0.45 0.45 0.41 0.37 0.35 0.37 0.36 0.36 0.40 0.43 0.40 0.37 0.37", "r²SCAN, half a hole": "0.00 0.00 0.00 0.00 0.00 0.00 0.01 0.05 0.13 0.27 0.47 0.69 0.89 1.05 1.08 0.99 0.89 0.89 0.91 0.93 1.02 1.19 1.14 0.86 0.62 0.51 0.51 0.56 0.57 0.55 0.50 0.46 0.48 0.45 0.40 0.44 0.49 0.48 0.45 0.44 0.42", "LAK, whole hole": "0.00 0.00 0.00 0.00 0.00 0.00 0.02 0.07 0.16 0.32 0.62 0.95 1.06 1.04 0.94 0.82 0.75 0.73 0.74 0.76 0.82 0.84 0.76 0.62 0.48 0.39 0.39 0.41 0.44 0.43 0.38 0.35 0.34 0.34 0.34 0.34 0.39 0.43 0.40 0.36 0.35"}, "peaks_in_eV_(and_Mb)": {"r²SCAN, whole hole": "534.1 (1.15), 538.5 (0.88), 542.2 (0.45), 546.5 (0.43)", "r²SCAN, half a hole": "534.8 (1.09), 538.6 (1.21), 541.8 (0.57), 546.2 (0.49)", "LAK, whole hole": "534.0 (1.07), 538.4 (0.84), 542.1 (0.44), 546.5 (0.43)"}, "edge_eV": {"r²SCAN, whole hole": 532.43, "r²SCAN, half a hole": 532.45, "LAK, whole hole": 532.32}, "mean_energy_eV": {"r²SCAN, whole hole": 538.7, "r²SCAN, half a hole": 539.1, "LAK, whole hole": 538.65}}, "change_from_the_perfect_film_eV": {"edge": {"r²SCAN, whole hole": 0.13, "r²SCAN, half a hole": 0.14, "LAK, whole hole": 0.06}, "mean energy": {"r²SCAN, whole hole": -0.21, "r²SCAN, half a hole": -0.2, "LAK, whole hole": -0.24}}, "run_times": ["r²SCAN ground state, with core levels and field gradients, in VASP, 2 runs (173 to 174 atoms): 490 to 514 s each on 16 vCPUs (Intel Xeon).", "r²SCAN single point with a core hole, and its absorption at that density, in VASP, 2 runs (173 to 174 atoms): 2,245 to 2,361 s each on 16 vCPUs (Intel Xeon).", "r²SCAN single point with half a core hole, and its absorption at that density, in VASP, 2 runs (173 to 174 atoms): 1,455 to 1,474 s each on 16 vCPUs (AMD EPYC).", "LAK single point with a core hole, and its absorption at that density, in VASP, 2 runs (173 to 174 atoms): 2,761 to 3,703 s each on 16 vCPUs (AMD EPYC, Intel Xeon).", "LAK ground state, with core levels and field gradients, in VASP, 2 runs (173 to 174 atoms): 801 to 831 s each on 16 vCPUs (AMD EPYC, Intel Xeon)."]}